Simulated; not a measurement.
{"formula": "Sr6Mn3RuO14", "space_group": "Amm2", "property": "band gap", "method": {"name": "HSE06, without phonons or spin–orbit coupling", "program": "dft", "known_error": "In our tests HSE06 left no gap in two magnets that are measured to have one of about 1 eV or more."}, "notes": ["Those differ slightly, which adds to the error of any difference between the runs, and can by itself fail a check.", "The calculation keeps the crystal's symmetry, so it could miss a gap that needs orbitals or charges to order, or atoms to pair.", "Spin–orbit coupling, which is left out, can open a gap in a partly filled 4d or 5d shell.", "An atomic sphere holds only a third to three quarters of a 4d or 5d ion's spin.", "The remaining notes are on the crystal's structure and ground state.", "r²SCAN+U can choose the wrong magnetic order, or give one to a crystal that really has none."], "caution": "The crystal's structure or ground state is in some doubt; see the notes after the results.", "values": {"band_gap_eV": 0.0, "sizes_of_the_largest_moments_within_atomic_spheres_μB": {"Mn": 2.94, "Ru": 1.51, "O": 0.15}}, "structure": {"cell": {"a": 5.472, "b": 5.472, "c": 20.106}, "sites": [["Sr", "2a", 0, 0, 0], ["Sr", "2a", 0, 0, 0.1779], ["Sr", "2a", 0, 0, 0.3677], ["Sr", "2b", 0.5, 0, 0.5012], ["Sr", "2b", 0.5, 0, 0.6781], ["Sr", "2b", 0.5, 0, 0.8674], ["Mn", "2a", 0, 0, 0.5847], ["Mn", "2a", 0, 0, 0.7786], ["Mn", "2b", 0.5, 0, 0.0831], ["Ru", "2b", 0.5, 0, 0.2782], ["O", "2a", 0, 0, 0.4896], ["O", "2a", 0, 0, 0.6833], ["O", "2a", 0, 0, 0.8745], ["O", "2b", 0.5, 0, 0.1818], ["O", "2b", 0.5, 0, 0.3766], ["O", "2b", 0.5, 0, 0.9896], ["O", "8f", 0.2501, 0.25, 0.7789], ["O", "8f", 0.25, 0.2499, 0.0867]], "relaxed_in": "r²SCAN+U (U = 1.7 eV on Mn)", "starting_structure": "a guess, made by putting other elements into another crystal's structure, and relaxing or resizing it with learned potentials"}, "ground_state": {"method": "r²SCAN+U", "program": "dft", "energy_above_hull_meV_per_atom": 4, "band_gap_eV": 0.0, "magnetic_order": "antiferromagnetic", "kind_of_order_is_decided_in_this_method": false}, "notes_on_the_results": {"notes": ["The remaining notes are on the crystal's structure and ground state.", "The magnetic order is undecided, since the lowest states are too close to rank with confidence.", "The crystal comes out as a metal with its U, which suits insulators: a U favours moments, and an order of charges or orbitals that would open a gap can be missed.", "The ground state leaves out spin–orbit coupling, which is strong on Ru, and can change or remove the moments, and with them the order and any gap."]}, "run_times": {"this_property": ["HSE06 single point with band energies, 2 runs (48 atoms, 18 k-points, bands at 11 k-points, spin-polarised): 28 to 33 min each on 32 vCPUs (AMD EPYC).", "PBEsol+U single point, 2 runs (48 atoms, 9 k-points, spin-polarised): 52 to 62 s each on 4 vCPUs (AMD EPYC).", "PBEsol+U search for the lowest filling of the orbitals (48 atoms, 9 k-points, spin-polarised, light settings): 5.3 min on 16 vCPUs (AMD EPYC).", "PBEsol+U single point, 4 runs (48 atoms, 9 k-points, spin-polarised): 35 to 36 s each on 4 vCPUs (AMD EPYC), summing to 2.4 min.", "Together these used 34 vCPU-hours."]}}